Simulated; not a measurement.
{"formula": "PbNp(PO4)2", "space_group": "R-3", "property": "relaxed structure and formation energy", "method": {"name": "r²SCAN+U (U = 1 eV on Np)", "program": "dft", "known_error": "On 18 oxides and halides of Np and Pu in our tests, each left out of the fit of its elements' energies, it missed measured formation enthalpies by 0.04 eV per atom on average, but, partly against estimated enthalpies, it put some halides 0.05 to 0.27 too low."}, "notes": ["A learned potential took the relaxation's first steps, and DFT finished it. No distortion of lower symmetry was looked for, except any that an order of spins or orbitals brings, so the crystal may be unstable against one.", "The values with spin–orbit coupling rest on a further run, with no atom moved and the spins started along c. All the others leave it out. Without spin–orbit coupling, the formation energy of a compound of Pb or Bi is probably too low.", "The hull is built from a list of measured and predicted phases of these elements, in the same method. Most of those were relaxed by a learned potential and then loosely by DFT, which in a few left the potential's cell as it was.", "The energies of the metals with a U, and of O₂, F₂ and Cl₂, each have a shift that is fitted to measured formation enthalpies.", "A label such as O1 counts that element's sites, in the structure's order.", "The formation energy is relative to fcc Pb, Np's fitted energy, black P (measured enthalpies usually start from red P or else from white P, which lies higher) and O₂'s fitted energy.", "Our list of phases has no other structure of this formula, so none was compared.", "The moments on neptunium are the spins alone, without the orbital moment, which opposes the spin and is usually as large or larger. The real moments on neptunium, and their order, may be quite different, or they may vanish.", "Neptunium has no stable isotope, so this crystal is radioactive.", "The formation energy isn't corrected for spin–orbit coupling.", "In our tests on NpO₂ and PuO₂, the gap in r²SCAN+U was 0.9 to 1.4 eV too narrow (against the measured gaps in McCleskey et al., J. Appl. Phys. 113, 013515, 2013).", "r²SCAN+U can choose the wrong magnetic order, or give one to a crystal that really has none."], "caution": "Some of these results are doubtful; see the notes after them.", "values": {"formation_energy_eV_per_atom": -2.675, "energy_above_hull_meV_per_atom": 18, "band_gap_eV": 2.57, "gap_is_direct": false, "least_direct_gap_eV": 2.66, "density_g_per_cm3": 6.63, "volume_Å3_per_atom": 13.23, "magnetic_order": "ferromagnetic", "kind_of_order_is_decided_in_this_method": false, "net_moment_μB_per_formula_unit": 3.0, "band_gap_with_spin_orbit_eV": 2.53, "dimensions_of_bonding": 3, "is_polar": false, "nearest_neighbours_Å": {"P–O": 1.51, "Np–O": 2.26, "Pb–O": 2.88}, "neighbours": {"Pb": "12 O (6 at 2.88 and 6 at 2.92 Å) [PbO₁₂ cuboctahedron]", "Np": "6 O at 2.26 Å [NpO₆ octahedron]", "P": "4 O (1 at 1.51 and 3 at 1.55 Å)", "O1": "1 P at 1.51 Å and 3 Pb at 2.88 Å", "O2": "1 P at 1.55 Å, 1 Np at 2.26 Å and 1 Pb at 2.92 Å"}, "lowest_mixture_of_other_formulas": [{"formula": "Np2O(PO4)2", "space_group": "Cmce", "share_of_atoms": 0.542, "formation_energy_eV_per_atom": -3.08, "structure_is_by_analogy": true}, {"formula": "Pb2P2O7", "space_group": "P-1", "share_of_atoms": 0.458, "formation_energy_eV_per_atom": -2.235, "structure_is_from": "the Materials Project"}], "energy_above_that_mixture_meV_per_atom": 18}, "structure": {"cell": {"a": 4.968, "c": 22.278}, "sites": [["Pb", "3a", 0, 0, 0], ["Np", "3b", 0, 0, 0.5], ["P", "6c", 0, 0, 0.2528], ["O", "6c", 0, 0, 0.3206], ["O", "18f", -0.0082, 0.2879, 0.2282]], "relaxed_in": "r²SCAN+U (U = 1 eV on Np)", "before_relaxation": {"source": "a calculated one from the Alexandria database", "space_group": "R-3", "cell": {"a": 5.016, "c": 22.896}, "sites": [["Pb", "3a", 0, 0, 0], ["Np", "3b", 0, 0, 0.5], ["P", "6c", 0, 0, 0.2511], ["O", "6c", 0, 0, 0.3177], ["O", "18f", 0.0012, 0.2927, 0.2271]]}}, "notes_on_the_results": {"notes": ["The lowest orders that were compared lie within 1 meV per magnetic atom of each other, so in this method the crystal would order only below about 10 K, if at all, unless other pairs of spins couple more strongly.", "Through its 12 O, Pb shares edges with 6 Pb and 6 P, and corners with 6 Np. Through its 6 O, Np shares corners with 6 Pb and 6 P. Through its 4 O, P shares edges with 3 Pb, and corners with 3 Np.", "The magnetic order is undecided, since the lowest states are too close to rank with confidence.", "The gap depends on the order: in r²SCAN+U and on the same k-points, another state, with opposed spins and no net moment, has a gap that is 0.07 eV wider.", "Occupations of the f shells' natural orbitals, out of 1 for each spin, with U = 1 eV on Np: Np, majority 1.00 × 3, 0.13, 0.12 × 2, 0.01 and minority 0.09 × 3, 0.03 × 2, 0.02, 0.00. These 5f orbitals are found without spin–orbit coupling, which would mix them, so the real states are combinations of them.", "The electrons with a U may settle in several states, and this is the lowest that a search found in this cell.", "The band gap is indirect, from the zone-boundary point k = (0.5, 0, 0.5) to Γ. Both edges of the gap belong to the majority spin. The least direct gap within one spin lies at a point near k = (0.26, 0.03, 0). Here k is in the reciprocal axes of the conventional cell."]}, "run_times": {"relaxation_and_ground_state": ["The learned potential PET-OMat, first guess at the structure, which DFT may not use (12 atoms): 10 s on 4 vCPUs (AMD EPYC).", "r²SCAN+U single point, 10 runs (12 atoms): from 10 s (64 k-points, light settings) to 2.2 min (64 k-points, spin-polarised) on 4 vCPUs (Intel Xeon), summing to 7.5 min.", "r²SCAN+U single point, 3 runs (24 atoms, spin-polarised, light settings): from 10 s (49 k-points) to 28 s (64 k-points) on 16 vCPUs (Intel Xeon), summing to 55 s.", "r²SCAN+U search for the lowest filling of the orbitals, 2 runs (12 atoms, 25 k-points, spin-polarised, light settings): 13 to 18 s each on 4 vCPUs (Intel Xeon).", "r²SCAN+U relaxation, 3 runs (spin-polarised): from 51 s (24 atoms, 128 k-points, 2 steps) to 75 s (12 atoms, 64 k-points, 11 steps) on 16 vCPUs (Intel Xeon), summing to 3.0 min.", "r²SCAN+U single point with band energies, 2 runs (12 atoms, 256 k-points, spin-polarised): 17 s (bands at 80 k-points) and 28 s (bands at 50 k-points) on 16 vCPUs (Intel Xeon).", "r²SCAN+U single point with band energies (12 atoms, 49 k-points, bands at 18 k-points, spin-polarised): 42 s on 4 vCPUs (Intel Xeon).", "r²SCAN+U+SOC single point with band energies (12 atoms, 49 k-points, bands at 18 k-points): 42 s on 16 vCPUs (Intel Xeon).", "Together these used 2.0 vCPU-hours."]}}